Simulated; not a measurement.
{"formula": "La2Ag3Al5", "space_group": "P-4m2", "property": "plasma frequency and Fermi velocity", "method": {"name": "r²SCAN", "program": "The DFT code and BoltzTraP2 26.3.1", "known_error": "In our tests on 28 metals, its plasma frequencies missed the measured ones by 13% in the median and were mostly too high, most of all in the magnets Fe and FeSn, at 1.7 and 2.6 times the measured."}, "notes": ["BoltzTraP2 interpolated the bands from 1536 irreducible k-points. The sums over the Fermi surface are at 300 K, without spin–orbit coupling. The plasma frequency is Drude's, unscreened. All electrons are taken to have one mean free path λ, which isn't calculated. Correlations that make electrons heavier are left out."], "values": {"plasma_frequency_eV": 3.7, "rms_fermi_velocity_1e5_m_per_s": 4.54, "resistivity_times_mean_free_path_1e-16_ohm_m2": 17.9, "lowest_plasma_frequency_eV": 3.0, "highest_plasma_frequency_eV": 4.01, "resistivity_times_mean_free_path_along_best_axis_1e-16_ohm_m2": 15.5, "resistivity_times_mean_free_path_along_worst_axis_1e-16_ohm_m2": 26.1}, "structure": {"cell": {"a": 4.378, "c": 11.248}, "sites": [["La", "2g", 0, 0.5, 0.2615], ["Ag", "1a", 0, 0, 0], ["Ag", "2g", 0, 0.5, 0.8595], ["Al", "1b", 0.5, 0.5, 0], ["Al", "1c", 0.5, 0.5, 0.5], ["Al", "1d", 0, 0, 0.5], ["Al", "2g", 0, 0.5, 0.6352]], "relaxed_in": "r²SCAN", "starting_structure": "a calculated one from the Alexandria database"}, "ground_state": {"method": "r²SCAN", "program": "dft", "energy_above_hull_meV_per_atom": 87, "magnetic_order": "none"}, "notes_on_the_results": {"notes": ["The plasma frequency is 4.01 eV in the ab plane and 3.00 along c, with a root mean square of 3.70. On their own k-mesh, these sums have 0.55 states per eV and atom at the Fermi level.", "The resistivity times λ is 15.5 × 10⁻¹⁶ Ω m² in the ab plane and 26.1 along c, with a harmonic mean of 17.9.", "The remaining notes are on the crystal's structure and ground state.", "Another structure of this formula, one from Alexandria in space group Ibam, lies 81 meV per atom below the crystal."]}, "run_times": {"this_property": ["r²SCAN single point with band energies (10 atoms, 196 k-points, bands at 50 k-points): 29 s on 4 vCPUs (Intel Xeon).", "r²SCAN single point with band energies, 9 runs (10 atoms, 196 k-points): from 10 s (bands at 320 k-points) to 45 s (bands at 768 k-points) on 16 vCPUs, summing to 4.0 min.", "BoltzTraP2, band interpolation and Boltzmann transport, 5 runs (10 atoms, 5 bands): from 3 s (50 irreducible k-points) to 15 s (1,536 irreducible k-points) on 4 vCPUs (AMD EPYC), summing to 29 s.", "Together these used 68 vCPU-minutes."]}}